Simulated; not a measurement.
{"formula": "Cs2IrO2F4", "space_group": "C2/m", "property": "relaxed structure and formation energy", "method": {"name": "r²SCAN", "program": "Our DFT code, and our DFT code for spin–orbit coupling, in r²SCAN's locally collinear form", "known_error": "On oxides and halides in our tests, it missed measured formation enthalpies by 0.07 eV per atom and volumes by 1% on average. Its competing phases and elements may have used any of our builds. Put on one zero, their energies agreed within 0.13 meV per atom in nine of ten, but about one magnetic run in fifty ended in another state."}, "notes": ["A learned potential took the relaxation's first steps, and DFT finished it. No distortion of lower symmetry was looked for, except any that an order of spins or orbitals brings, so the crystal may be unstable against one.", "The values with spin–orbit coupling rest on a further run, with no atom moved and the spins started along c. All the others leave it out. In our tests on six compounds, our DFT code and VASP differed by 0.01 eV per atom on average in the coupling's effect on the formation energy.", "The hull is built from a list of measured and predicted phases of these elements, in the same method. Most of those were relaxed by a learned potential and then loosely by DFT, which in a few left the potential's cell as it was.", "In our tests the cohesive energies of 22 transition metals missed by 0.4 eV per atom on average, and a compound carries its elements' errors in proportion.", "The formation energy is relative to bcc Cs, fcc Ir, O₂ molecules and F₂ molecules.", "Our list of phases has no other structure of this formula, so none was compared.", "Its gap is called direct or indirect in the zone of the magnetic cell, which is twice as large as the crystal's primitive cell and folds its bands.", "r²SCAN can choose the wrong magnetic order, or give one to a crystal that really has none."], "caution": "Some of these results are doubtful; see the notes after them.", "values": {"formation_energy_eV_per_atom": -2.004, "energy_above_hull_meV_per_atom": 16, "cohesive_energy_eV_per_atom": 3.97, "band_gap_eV": 0.37, "gap_is_direct": false, "least_direct_gap_eV": 0.39, "density_g_per_cm3": 5.55, "volume_Å3_per_atom": 18.8, "magnetic_order": "antiferromagnetic", "kind_of_order_is_decided_in_this_method": true, "net_moment_μB_per_formula_unit": 0.0, "formation_energy_with_spin_orbit_eV_per_atom": -2.024, "band_gap_with_spin_orbit_eV": 0.65, "dimensions_of_bonding": 3, "is_polar": false, "nearest_neighbours_Å": {"Ir–O": 1.78, "Ir–F": 1.96, "Cs–F": 3.15}, "neighbours": {"Cs": "8 F (6 at 3.15 and 2 at 3.22 Å) and 4 O (2 at 3.21, 1 at 3.23 and 1 at 3.33 Å) [CsF₈O₄ anticuboctahedron]", "Ir": "2 O at 1.78 Å (180° apart) and 4 F at 1.96 Å [IrO₂F₄ octahedron, angles 86 to 94°]", "O": "1 Ir at 1.78 Å and 4 Cs (2 at 3.21, 1 at 3.23 and 1 at 3.33 Å)", "F": "1 Ir at 1.96 Å and 4 Cs (3 at 3.15 and 1 at 3.22 Å)"}, "shortest_distances_of_other_pairs_Å": {"Cs–Ir": 3.89}, "lowest_mixture_of_other_formulas": [{"formula": "Cs3IrF7", "space_group": "P4/mbm", "share_of_atoms": 0.611, "formation_energy_eV_per_atom": -2.521, "structure_is_from": "Alexandria"}, {"formula": "IrO2", "space_group": "P4_2/mnm", "share_of_atoms": 0.167, "formation_energy_eV_per_atom": -0.949, "structure_is_from": "the Materials Project"}, {"formula": "O2", "space_group": "C2/m", "share_of_atoms": 0.111, "formation_energy_eV_per_atom": -0.028, "structure_is_from": "the Materials Project"}, {"formula": "CsF", "space_group": "Fm-3m", "share_of_atoms": 0.111, "formation_energy_eV_per_atom": -2.856, "structure_is_from": "the Materials Project"}], "energy_above_that_mixture_meV_per_atom": 16}, "structure": {"cell": {"a": 10.746, "b": 6.318, "c": 4.985, "beta": 90.61}, "sites": [["Cs", "4i", 0.3335, 0, 0.7022], ["Ir", "2a", 0, 0, 0], ["O", "4i", 0.1347, 0, 0.2113], ["F", "8j", 0.0758, 0.2269, 0.7876]], "relaxed_in": "r²SCAN", "before_relaxation": {"source": "a calculated one from the Alexandria database", "space_group": "C2/m", "cell": {"a": 10.887, "b": 6.401, "c": 5.186, "beta": 91.23}, "sites": [["Cs", "4i", 0.3333, 0, 0.7027], ["Ir", "2a", 0, 0, 0], ["O", "4i", 0.1347, 0, 0.2105], ["F", "8j", 0.0763, 0.2265, 0.7938]]}}, "notes_on_the_results": {"notes": ["In r²SCAN, a gap as narrow as this crystal's is often half the real one, or less.", "Spin–orbit coupling takes its largest spin moment from 0.30 to 0.12 μB.", "The two runs' gaps are 0.66 eV with the coupling and 0.38 eV without it, and the gap that is given adds that change to the ground state's own. The spins' common axis was held where it started, and another may be lower in energy.", "With spin–orbit coupling, Ir's spin density can point many ways within each atom, and r²SCAN has no unique form for that. The run with it takes the locally collinear form, which follows the spin's direction at each point. The gap and Ir's spin can depend strongly on that choice, and on the code. The projected form, which is our DFT code's default and takes only the spin along one axis, tends to give narrower gaps, and the multicollinear form wider ones. None is known to be the most accurate. We haven't tested this form's energies or densities of states against another code."]}, "run_times": {"relaxation_and_ground_state": ["The learned potential PET-MAD, first guess at the structure, which DFT may not use (9 atoms): 11 s on 4 vCPUs (Intel Xeon).", "Our DFT code, r²SCAN single point, 8 runs: from 5 s (9 atoms, 72 k-points, light settings) to 14 s (18 atoms, 36 k-points, spin-polarised, light settings) on 4 vCPUs (Intel Xeon), summing to 76 s.", "Our DFT code, r²SCAN single point, 8 runs (spin-polarised): from 5 s (18 atoms, 48 k-points, light settings) to 65 s (18 atoms, 126 k-points) on 16 vCPUs, summing to 1.9 min.", "Our DFT code, r²SCAN relaxation (9 atoms, 120 k-points, spin-polarised, 6 steps): 11 s on 16 vCPUs (Intel Xeon).", "Our DFT code, r²SCAN single point with band energies, 2 runs (18 atoms, 126 k-points, spin-polarised): 32 s (bands at 52 k-points) and 76 s (bands at 240 k-points) on 16 vCPUs (Intel Xeon).", "Our DFT code, r²SCAN single point with band energies (18 atoms, 36 k-points, bands at 14 k-points, spin-polarised): 9 s on 16 vCPUs (Intel Xeon).", "Our DFT code, r²SCAN+SOC single point with band energies (18 atoms, 36 k-points, bands at 14 k-points, with a search for the band edges over many further k-points): 78 s on 16 vCPUs (Intel Xeon).", "Together these used 91 vCPU-minutes."]}}